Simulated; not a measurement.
{"material": "amorphous Ge₄₁S₃₀Te₂₄Se₅", "family": "selector and phase-change alloys", "design": {"base": "Ge", "second": "Se", "second_percent": 5, "third": "S", "third_percent": 30, "fourth": "Te", "fourth_percent": 24}, "nominal_atomic_percent": {"Ge": 41.0, "S": 30.0, "Se": 5.0, "Te": 24.0}, "method": "One cell of this glass, which learned potentials quenched from the melt and DFT then relaxed. One cell's values scatter about the glass's. The melts were cooled under a load, which was chosen to bring six trial glasses near their measured densities. So fast a quench leaves more disorder than a real glass has, and the composition may really crystallise or unmix. VASP then calculated the cells in r²SCAN+rVV10 at one k-point, without spin. A cell counts as relaxed if no force is over 0.15 eV/Å. A learned potential proposes how the ions follow a strain or a field, and directions in which it slides are pinned. That can leave one cell's modulus a fifth too high. The moduli are Voigt's averages, an upper bound. Neighbours are counted within 0.4 Å of the sum of their covalent radii but not across four-membered rings, and their means are over the atoms. The mean bond length averages each kind of bond's median. The formation energy is from the elements' crystals and molecules, whose runs had their own cutoff and k-meshes, with no correction. The electrons' responses are plain r²SCAN's. The spectrum is of independent electrons on a finer mesh, with the empty bands raised by HSE06's shift. Tauc's line is fitted where α is 100,000 to 400,000 per cm. The index is at 1550 nm, from that spectrum alone. The index leaves out the defects' absorption, below the Tauc gap or under 0.25 eV in r²SCAN. A nearly gapless cell's index can be a fifth from the others'.", "check_against_measurements": {"summary": "Against measurements on chalcogenide films and glasses, this method's mean error, and its root-mean-square error in a change, were: density 3% low and 4% (32 cases, and 1 with no value); Young's modulus 14% low and 20% (32 cases); index 7% high and 11% (18 cases); dielectric constant κ 4% high and 24% (8 cases, and 2 with no value); Tauc gap 22% low and 29% (27 cases). Over amorphous materials of all sorts, they were 1% high and 2% for 50 bond lengths, and 1% high and 13% for 53 coordination numbers. Between like materials the Tauc gap did no better than predicting no change. There were too few cases to judge dielectric constant κ. No formation energy or thermal conductivity was compared.", "properties": {"density": {"bar": "met", "least_change_taken_as_resolved": "10%"}, "Young's modulus": {"bar": "missed, with an error in a change of 20%, against a bar of 13% and 44% for predicting no change", "least_change_taken_as_resolved": "22%"}, "refractive index": {"bar": "missed, with an error in a change of 11%, against a bar of 3.5% and 22% for predicting no change", "least_change_taken_as_resolved": "13%"}, "mean bond length": {"bar": "missed, with an error in a change of 2.7% among films, against a bar of 2% and 22% for predicting no change", "least_change_taken_as_resolved": "4%"}, "mean coordination number": {"bar": "missed, with an error in a change of 13% (15% among films), against a bar of 10% and 69% for predicting no change", "least_change_taken_as_resolved": "17%"}}, "failed": {"Tauc gap, between like materials": "an error in a change of 29%, against a bar of 9% and 24% for predicting no change"}}, "atoms_in_the_cell": {"Ge": 41, "S": 30, "Se": 5, "Te": 24}, "density_g_per_cm3": 4.319, "youngs_modulus_gpa": 24.837, "mean_coordination": 2.78, "mean_bond_length_angstrom": 2.441, "formation_energy_ev_per_atom": -0.111, "static_dielectric_constant": 16.874, "refractive_index": 3.209, "tauc_gap_ev": 0.881, "bulk_modulus_gpa": 19.112, "shear_modulus_gpa": 9.676, "electronic_dielectric_constant": 9.318, "hse06_gap_between_levels_at_gamma_ev": 1.063, "failures": [], "structure_from_the_learned_potential": {"cubic_cell_side_angstrom": 14.091, "positions_angstrom": {"Ge": [[10.492, 11.419, 8.24], [2.121, 11.783, 8.957], [3.306, 6.387, 2.066], [13.855, 12.098, 9.744], [5.143, 4.194, 8.556], [11.468, 3.125, 2.117], [8.204, 12.482, 10.714], [2.066, 8.021, 12.81], [2.498, 2.19, 7.968], [13.822, 11.276, 4.753], [2.514, 3.719, 13.941], [5.762, 10.029, 4.049], [13.308, 8.578, 7.04], [10.04, 6.064, 11.996], [6.841, 13.936, 0.595], [3.132, 13.033, 12.845], [4.852, 8.134, 1.293], [9.931, 11.299, 13.498], [5.456, 2.135, 5.276], [12.932, 2.442, 8.502], [10.0, 0.905, 7.617], [4.657, 5.893, 11.969], [7.252, 1.538, 3.682], [13.364, 6.568, 1.522], [3.961, 2.208, 1.392], [10.167, 2.51, 13.102], [11.314, 5.735, 8.494], [1.294, 10.089, 11.807], [6.642, 10.411, 10.683], [8.095, 8.977, 1.667], [2.416, 9.11, 5.913], [12.489, 11.175, 1.882], [13.267, 8.027, 3.656], [3.339, 4.888, 4.815], [9.258, 2.42, 4.787], [11.057, 9.083, 13.724], [2.037, 2.249, 10.41], [8.725, 9.171, 8.048], [4.878, 12.418, 11.13], [7.352, 5.981, 9.65], [1.351, 0.498, 11.974]], "S": [[12.489, 12.309, 7.95], [10.012, 9.879, 9.775], [10.203, 12.725, 11.808], [10.021, 1.667, 1.243], [13.091, 9.747, 0.285], [12.665, 7.361, 8.962], [12.645, 6.984, 5.476], [1.142, 9.376, 4.023], [6.889, 7.18, 1.345], [11.711, 7.547, 12.248], [9.884, 10.26, 6.45], [1.488, 7.86, 7.411], [13.408, 10.17, 10.768], [4.307, 5.233, 0.311], [3.395, 13.466, 9.68], [11.913, 9.995, 3.742], [8.857, 13.064, 8.418], [4.795, 10.255, 2.062], [14.059, 12.448, 2.68], [11.216, 1.308, 9.407], [1.686, 11.458, 13.539], [10.685, 4.66, 10.383], [7.261, 3.842, 9.825], [9.658, 4.789, 13.755], [10.142, 8.115, 1.428], [2.85, 10.059, 10.155], [13.505, 13.675, 11.256], [7.974, 9.615, 3.804], [5.308, 6.545, 9.078], [10.756, 12.379, 1.194]], "Se": [[8.099, 7.335, 11.449], [6.545, 10.001, 8.237], [8.446, 2.622, 7.053], [12.062, 4.061, 6.96], [1.48, 7.774, 1.026]], "Te": [[14.027, 3.779, 10.448], [8.91, 6.584, 7.463], [6.613, 2.688, 1.431], [2.164, 4.65, 7.266], [4.11, 2.915, 11.789], [4.728, 8.065, 5.386], [2.074, 6.146, 11.159], [12.684, 3.508, 13.804], [0.427, 0.818, 7.167], [7.701, 13.119, 3.271], [0.763, 4.704, 2.9], [6.043, 4.614, 5.795], [3.164, 2.194, 3.973], [4.738, 0.886, 7.45], [7.429, 10.931, 14.067], [6.64, 0.321, 11.544], [2.73, 11.695, 6.434], [0.312, 1.301, 0.179], [9.948, 4.654, 3.647], [5.607, 12.414, 5.073], [4.12, 13.593, 1.175], [4.58, 8.734, 12.843], [11.006, 0.45, 5.229], [13.37, 2.453, 3.76]]}}, "structure_relaxed_by_dft": {"cubic_cell_side_angstrom": 14.168, "positions_angstrom": {"Ge": [[10.425, 11.57, 8.55], [2.071, 11.92, 9.101], [3.367, 6.292, 2.112], [13.878, 12.208, 9.894], [5.237, 4.216, 8.446], [11.574, 3.005, 1.928], [8.207, 12.533, 10.993], [2.098, 8.102, 12.997], [2.487, 2.124, 7.891], [13.885, 11.355, 4.864], [2.422, 4.069, 13.614], [5.778, 10.069, 4.103], [13.36, 8.682, 7.114], [10.073, 6.117, 12.029], [6.889, 14.101, 0.56], [3.113, 13.084, 12.969], [4.885, 8.125, 1.322], [10.011, 11.319, 13.704], [5.522, 2.236, 5.24], [12.915, 2.454, 8.486], [10.206, 0.598, 7.423], [4.687, 6.002, 11.864], [7.31, 1.566, 3.657], [13.578, 6.62, 1.53], [3.882, 2.277, 1.257], [10.367, 2.581, 12.974], [11.379, 5.806, 8.527], [1.28, 10.152, 11.989], [6.718, 10.399, 10.937], [8.152, 8.959, 1.76], [2.402, 9.175, 6.046], [12.591, 11.206, 1.964], [13.362, 8.095, 3.697], [3.275, 4.931, 4.788], [9.43, 2.365, 4.619], [11.133, 9.114, 13.89], [2.056, 2.151, 10.369], [8.728, 9.271, 8.207], [4.861, 12.418, 11.279], [7.404, 6.023, 9.613], [1.356, 0.517, 12.08]], "S": [[12.475, 12.343, 8.13], [9.965, 9.917, 10.0], [10.226, 12.768, 12.041], [10.187, 1.558, 0.933], [13.189, 9.739, 0.384], [12.64, 7.493, 9.041], [12.752, 7.056, 5.529], [1.168, 9.449, 4.144], [6.946, 7.167, 1.377], [11.738, 7.615, 12.349], [9.862, 10.472, 6.679], [1.476, 7.928, 7.548], [13.479, 10.256, 10.936], [4.295, 5.253, 0.203], [3.497, 13.537, 9.732], [11.999, 10.058, 3.839], [8.842, 13.174, 8.834], [4.873, 10.267, 2.091], [0.009, 12.474, 2.761], [11.189, 1.43, 9.365], [1.68, 11.521, 13.723], [10.734, 4.724, 10.4], [7.348, 3.868, 9.7], [9.705, 4.798, 13.744], [10.229, 8.164, 1.551], [2.84, 10.211, 10.331], [13.555, 13.782, 11.412], [7.983, 9.578, 3.917], [5.313, 6.567, 9.121], [10.865, 12.427, 1.298]], "Se": [[8.07, 7.331, 11.502], [6.532, 10.028, 8.451], [8.704, 2.51, 6.878], [12.219, 4.204, 6.971], [1.614, 7.909, 1.152]], "Te": [[14.106, 3.682, 10.434], [8.949, 6.705, 7.488], [6.598, 2.668, 1.356], [2.168, 4.614, 7.287], [4.128, 3.025, 11.662], [4.691, 8.126, 5.468], [1.975, 6.152, 11.377], [12.882, 3.573, 13.787], [0.343, 0.807, 7.129], [7.718, 13.165, 3.403], [0.769, 4.717, 2.771], [6.043, 4.733, 5.689], [3.216, 2.211, 3.961], [4.872, 0.996, 7.464], [7.526, 10.899, 0.098], [6.579, 0.334, 11.724], [2.657, 11.763, 6.559], [0.323, 1.334, 0.228], [10.069, 4.596, 3.403], [5.609, 12.448, 5.155], [4.187, 13.696, 1.151], [4.622, 8.796, 12.913], [11.21, 0.413, 4.372], [13.289, 2.249, 3.756]]}}, "run_times": ["melt and quench on a learned NEP in LAMMPS, and an anneal on PET-MAD-S 1.6, 6 runs (100 atoms): 1,026 to 1,869 s each on 4 vCPUs (AMD EPYC).", "r²SCAN+rVV10 relaxation in VASP, 6 runs (100 atoms): 342 to 1,278 s each on 16 vCPUs (AMD EPYC, Intel Xeon).", "r²SCAN response to a field in VASP, 4 runs (100 atoms): 1,007 to 3,264 s each on 16 vCPUs (AMD EPYC, Intel Xeon).", "r²SCAN+rVV10 force constants in VASP, 4 runs (100 atoms): 396 to 720 s each on 16 vCPUs (AMD EPYC, Intel Xeon).", "r²SCAN+rVV10 elastic constants in VASP, 6 runs (100 atoms): 601 to 1,367 s each on 16 vCPUs (AMD EPYC, Intel Xeon).", "HSE06 levels in VASP, 4 runs (100 atoms): 120 to 272 s each on 16 vCPUs (AMD EPYC, Intel Xeon).", "r²SCAN optical spectrum in VASP, 4 runs (100 atoms): 350 to 731 s each on 16 vCPUs (AMD EPYC, Intel Xeon)."]}